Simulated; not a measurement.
{"title": "CH₃* + H* → CH₂* + H₂(g), at two neighbouring top atoms (Si–CH₃ and Si–H) on otherwise H-covered 4H-SiC(0001)", "sort": "elimination from an adsorbed fragment", "process": "epitaxy on 4H-SiC from the vapour, or its doping, pretreatment or contamination", "equation": "CH₃* + H* → CH₂* + H₂(g)", "surface": "H-covered 4H-SiC(0001): the face that ends in Si. Each dangling bond bears H, except at the reacting site. The site is two neighbouring top atoms (Si and Si), of which the first bears CH₃ and the second H. In the equation, * marks a group on the surface.", "series": [{"series": "elimination from an adsorbed fragment, as the crystal changes (reaction: CH₃* + H* → CH₂* + H₂(g); face: (0001); cover of the other sites: H; site: two neighbouring top atoms)", "what_changes": "the crystal", "here": "4H-SiC, at two neighbouring top atoms (Si–CH₃ and Si–H)"}, {"series": "elimination from an adsorbed fragment, as the reaction changes (crystal: 4H-SiC; face: (0001); cover of the other sites: H; site: two neighbouring top atoms)", "what_changes": "the reaction", "here": "CH₃* + H* → CH₂* + H₂(g), at two neighbouring top atoms (Si–CH₃ and Si–H)"}, {"series": "elimination from an adsorbed fragment, as the face changes (reaction: CH₃* + H* → CH₂* + H₂(g); crystal: 4H-SiC; cover of the other sites: H)", "what_changes": "the face", "here": "(0001), at two neighbouring top atoms (Si–CH₃ and Si–H)"}], "method": {"slab": "The slab has 8 atomic layers, and was built at the bulk's r²SCAN+rVV10 lattice constants. Its lowest two layers are held, as is the underside's ending of H. The top's reconstruction and cover were chosen, and weren't tested against others. For this record DFT relaxed all but the 36 held atoms of the slab's 123 (Si₄₈C₄₉H₂₆), in a periodic cell of 10.65 by 10.65 Å at 120° (0.98 nm²) that is 25 Å high. Any DFT that went into making the slab beforehand, as for its lattice constants, was done in our DFT code, another plane-wave PAW code.", "dft": "Plane-wave PAW DFT in VASP 6.6.1, with a cutoff of 500 eV, a 2×2 mesh of k-points shifted from Γ by 0.5 and 0.5 of a step, Gaussian smearing of 0.02 eV and a dipole correction. Each gas is one molecule in a box, at the same cutoff. The PAW datasets are VASP's C_GW_new, H_GW and Si, whose projectors are applied in real space on slabs. Structures were converged on r²SCAN+rVV10's own forces, to 0.03 eV/Å unless a doubt says otherwise, by our optimiser, in which a learned potential only chooses the next point. Each energy is then a single point from a fresh start, with its total moment held at a whole number. Where a closed shell on a slab had orbitals that polarise easily, or a narrow gap, a start with opposed moments was tried too, and a triplet if that won, if the gap was narrow or, in r²SCAN+rVV10, if one atom had filled and empty levels close together. A molecule with a small gap was tried at other total moments. Other methods began from r²SCAN+rVV10's moments, and on a slab kept an open shell's total. The lowest state is given, and that search can miss a lower one. The values in HSE06-D3(BJ), rev-vdW-DF2 and RPBE are such single points on r²SCAN+rVV10's structures, and not those methods' own minima or saddles. RPBE has no dispersion term, so can put a state that dispersion binds, as it does a large adsorbed molecule, far too high. Short launches in RPBE start each run, seed its spins, and print the charges of r²SCAN+rVV10's orbitals, which they then hold still. Their energies and forces, of which VASP can warn, aren't used.", "search": "Paths were searched with the potential PET-MAD (PET-MAD-S 1.6, learned from r²SCAN without spin), with D3(BJ) added. From 6 choices of reacting atoms it relaxed 95 poses with the bonds half made, tried to climb from 2 of them to saddles, and drove the bonds from 10 other starts, and found 11 paths, repeats included. The choices were of these sorts: the group's H leaves with the other site's H; the group's H leaves with the other site's H, and its C atom bonds to that site. 2 of the lowest paths were then tried in DFT. The record gives one that runs downhill from the gas if there is one, and otherwise the lowest, preferring those without side reactions. Each saddle has a negative curvature in DFT, and was followed down on both sides. A lower path, or another reaction altogether, may exist.", "clusters": "A value “on a cluster” is the slab's in HSE06-D3(BJ), plus the named method's less HSE06-D3(BJ)'s on C6H18Si3, which is cut from each structure around the reacting atoms, with H on its 13 cut bonds. A gas is its own cluster. Those runs are PySCF's, all-electron and scalar-relativistic (X2C), with density fitting and no counterpoise correction. The functionals are in x2c-TZVPPall with added diffuse functions, and the VV10 and rVV10 terms are evaluated on densities that were converged without them. CCSD(T) is on restricted Hartree–Fock orbitals in x2c-TZVPPall, with a frozen core, and without the empty natural orbitals that MP2 and HSE06 hardly fill. MP2 adds those orbitals and the step to x2c-QZVPPall with diffuse functions, without extrapolating. Whatever the cluster leaves out, such as most of a molecule's binding by dispersion, stays the hybrid's. As a test of the cut, the change from r²SCAN+rVV10 to HSE06-D3(BJ) in the barrier differs by 0.00 eV between cluster and slab, or 0% of that value. In six other cases, ωB97M-V's values on a cluster lay a mean 0.07 eV (6%) from its values on the whole slab in our DFT code, mostly binding more, and 0.19 eV (25%) for one adsorption.", "zero_point_terms": "They are harmonic, from the vibrations of 10 atoms at and around the reacting bonds, with all the others held. Each is for r²SCAN+rVV10's own states, and needn't suit a method whose value is between others. DFT's are from central differences of 0.03 Å, which soften the turning of an X–H, so that a free H₂'s or HF's reads up to about 200i cm⁻¹. "}, "known_errors": ["This sort of step hasn't been checked against measurements. Where 17 of our saddles' energies from the gas were set against experiments, mostly for small molecules on silicon and metals, r²SCAN+rVV10 was off by 0.38 eV on average (70% of their mean size), and too low in 16. On the same structures the error was 0.30 eV (55%) in rev-vdW-DF2, 0.28 eV (51%) in RPBE. These checks, and any counts of repeated searches, are from calculations in our DFT code, another code. On our DFT code's structures for 81 cases, VASP's barriers and energies differed from that code's by a mean 0.016 eV in r²SCAN+rVV10 (1.4% of their mean size), by 0.009 eV or less in HSE06-D3(BJ) and RPBE (under 1%), and by 0.031 eV in rev-vdW-DF2 (3%). In the 38 quickest of 64 cases that were repeated whole, r²SCAN+rVV10's values differed by a median 0.013 eV (1%). But three of those searches ended with another path or site, and had values up to fourfold, or 1.5 eV, apart.", "In 94 random steps of this kind, a second search with two to four times the tries found a path more than 0.1 eV lower, or one with no barrier, in 6, where barriers averaged 1.0 eV. Six slower ones hadn't ended, and neither search can find a mechanism that wasn't among its routes.", "In our DFT code, a finer k-mesh moved barriers and reaction energies by under 0.01 eV on average (under 1%), and by 0.17 eV at most.", "Energies are electronic ones, extrapolated to no smearing, with no zero-point, thermal or entropy terms and no spin–orbit coupling. They hold for this slab and coverage, and the slab's size wasn't varied for this case."], "reacting_bonds": {"site_and_mechanism": "the group's H leaves with the other site's H, and its C atom bonds to that site", "bonds_to_form": ["H121–H119", "C120–Si1"], "bonds_to_break": ["C120–H121", "Si1–H119"]}, "outcome": "One saddle was found on the path.", "values": [{"quantity": "barrier", "definition": "The energy of the saddle less that of the surface before the step.", "eV": {"r²SCAN+rVV10": 3.83, "CCSD(T) on a cluster": 4.07, "HSE06-D3(BJ)": 3.87, "rev-vdW-DF2": 3.63, "RPBE": 3.65, "ωB97M-V on a cluster": 4.03}, "agreement": "The slab's 3 methods with dispersion span 0.24 eV, or 6% of r²SCAN+rVV10's value.", "zero_point_term_to_add_eV": {"r²SCAN+rVV10": -0.17}}, {"quantity": "reverse barrier", "definition": "The energy of the saddle less that of the path's end.", "eV": {"r²SCAN+rVV10": 1.16, "CCSD(T) on a cluster": 1.37, "HSE06-D3(BJ)": 1.17, "rev-vdW-DF2": 1.22, "RPBE": 1.35, "ωB97M-V on a cluster": 1.32}, "agreement": "The slab's 3 methods with dispersion span 0.06 eV, or 5% of r²SCAN+rVV10's value.", "zero_point_term_to_add_eV": {"r²SCAN+rVV10": 0.04}}, {"quantity": "reaction energy", "definition": "The energy of the products apart less that of the surface before the step. It's negative where the step releases energy. The surface after was relaxed from this path's end, and may not be in its lowest form.", "eV": {"r²SCAN+rVV10": 2.71, "CCSD(T) on a cluster": 2.75, "HSE06-D3(BJ)": 2.77, "rev-vdW-DF2": 2.46, "RPBE": 2.26, "ωB97M-V on a cluster": 2.77}, "agreement": "The slab's 3 methods with dispersion agree on the sign, and span 0.31 eV, or 11% of r²SCAN+rVV10's value. RPBE, without dispersion, has the same sign as r²SCAN+rVV10.", "zero_point_term_to_add_eV": {"r²SCAN+rVV10": -0.25}}, {"quantity": "reaction energy before anything leaves", "definition": "The energy of the path's end less that of the surface before the step.", "eV": {"r²SCAN+rVV10": 2.67, "CCSD(T) on a cluster": 2.7, "HSE06-D3(BJ)": 2.7, "rev-vdW-DF2": 2.41, "RPBE": 2.3, "ωB97M-V on a cluster": 2.71}, "agreement": "The slab's 3 methods with dispersion agree on the sign, and span 0.29 eV, or 11% of r²SCAN+rVV10's value. RPBE, without dispersion, has the same sign as r²SCAN+rVV10.", "zero_point_term_to_add_eV": {"r²SCAN+rVV10": -0.2}}, {"quantity": "desorption energy of what leaves", "definition": "The energy of the products apart less that of the path's end. It includes the surface's relaxation afterwards, and no barrier to it was searched for.", "eV": {"r²SCAN+rVV10": 0.04, "CCSD(T) on a cluster": 0.06, "HSE06-D3(BJ)": 0.07, "rev-vdW-DF2": 0.05, "RPBE": -0.04, "ωB97M-V on a cluster": 0.06}, "agreement": "The slab's 3 methods with dispersion agree on the sign, and span 0.03 eV. RPBE, without dispersion, has the opposite sign to r²SCAN+rVV10.", "zero_point_term_to_add_eV": {"r²SCAN+rVV10": -0.04}}], "rate_constants": {"about": "log₁₀ of rates in s⁻¹ over one saddle at one site, by harmonic transition-state theory. Each takes its method's energies, and r²SCAN+rVV10's quantum vibrations of the atoms that the zero-point terms cover, with those under 50 cm⁻¹ raised to that. The spread is that of the methods with dispersion. It isn't the whole error, since tunnelling, other paths, anharmonic motion and the other atoms' entropy are left out. None is given where a barrier is too low for the theory, or from a molecule that the method binds by under 3kT. They haven't been checked against measurements, and aren't rates of growth or etching.", "tables": [{"of": "From the surface before the step over the saddle.", "rates": [{"celsius": 1100, "log10_per_second": {"r²SCAN+rVV10": -0.5, "CCSD(T) on a cluster": -1.3, "HSE06-D3(BJ)": -0.6, "rev-vdW-DF2": 0.3, "RPBE": 0.2, "ωB97M-V on a cluster": -1.2}, "spread_in_decades": 1.6}, {"celsius": 1350, "log10_per_second": {"r²SCAN+rVV10": 1.7, "CCSD(T) on a cluster": 0.9, "HSE06-D3(BJ)": 1.5, "rev-vdW-DF2": 2.3, "RPBE": 2.2, "ωB97M-V on a cluster": 1.1}, "spread_in_decades": 1.4}, {"celsius": 1600, "log10_per_second": {"r²SCAN+rVV10": 3.2, "CCSD(T) on a cluster": 2.6, "HSE06-D3(BJ)": 3.1, "rev-vdW-DF2": 3.8, "RPBE": 3.7, "ωB97M-V on a cluster": 2.7}, "spread_in_decades": 1.2}]}]}, "notes": ["HSE06-D3(BJ)'s exact exchange is on VASP's coarser grid (PRECFOCK = Fast). "], "states": {"about": "All of these are r²SCAN+rVV10's, unless a key names another method. An atom's number is its place in the cell, and a bonded neighbour is any atom within about 1.3 times the sum of the covalent radii, which at a saddle can be a mere contact. Energies count from the surface before the step, with any arriving gas far away. An imaginary wavenumber is from DFT's curvature along a direction that the optimiser's model gave, so its size is roughly a lower limit. Stiff vibrations are the harmonic ones above 1300 cm⁻¹, of the atoms around the reacting bonds alone. A slab's gap and edges are those of the whole thin slab at its k-points, surface states and underside included, so they aren't the material's own. Those points omit Γ, so they can overstate even the slab's gap, and serve only to compare states. Where a molecule has no bound empty level, its LUMO is a state of its box. The dipole is the whole cell's, and is positive where its positive end is on top. Bader's charges are from VASP's smooth valence density, in basins that critic2 found, and in tests lay up to 0.23 e from those of our DFT code (about 6% of Si's, and 10% of H's). ", "in_order": [{"state": "the surface before the step", "is": "a minimum", "energy_eV": 0.0, "lengths_Å": {"H121–H119": 4.1, "C120–Si1": 3.63, "C120–H121": 1.09, "Si1–H119": 1.49}, "stiff_vibrations_per_cm": [1432, 1435, 2173, 3031, 3113, 3115], "bonded_neighbours_Å": {"Si1": "H119 1.49, C23 1.88, C15 1.88, C13 1.88", "H119": "Si1 1.49", "C120": "H122 1.09, H123 1.09, H121 1.09, Si5 1.87", "H121": "C120 1.09"}, "bader_charges_e": {"Si1": 2.72, "H119": -0.66, "C120": -0.66, "H121": -0.01}, "gap_eV": {"r²SCAN+rVV10": 3.15, "HSE06-D3(BJ)": 3.76}, "band_edges_from_the_vacuum_eV": {"r²SCAN+rVV10": {"highest_filled": -5.99, "lowest_empty": -2.84}, "HSE06-D3(BJ)": {"highest_filled": -6.37, "lowest_empty": -2.62}}, "dipole_e_Å": -0.88}, {"state": "the path's start", "is": "a minimum", "energy_eV": 0.0, "lengths_Å": {"H121–H119": 2.47, "C120–Si1": 3.63, "C120–H121": 1.09, "Si1–H119": 1.49}}, {"state": "the saddle", "is": "a saddle", "energy_eV": 3.83, "lengths_Å": {"H121–H119": 0.86, "C120–Si1": 2.66, "C120–H121": 1.96, "Si1–H119": 1.89}, "angles_deg": {"C120–H121–H119": 173, "Si1–H119–H121": 69, "H121–C120–Si1": 42, "H119–Si1–C120": 74}, "imaginary_wavenumber_per_cm": 838, "stiff_vibrations_per_cm": [1382, 1445, 2686, 3058, 3127], "bonded_neighbours_Å": {"Si1": "H121 1.78, H119 1.89, C15 1.84, C13 1.85, C23 1.91", "H119": "H121 0.86, Si1 1.89", "C120": "H122 1.09, H123 1.09, Si5 1.82", "H121": "H119 0.86, Si1 1.78"}, "bader_charges_e": {"Si1": 2.67, "H119": -0.18, "C120": -1.04, "H121": 0.0}, "gap_eV": {"r²SCAN+rVV10": 2.62, "HSE06-D3(BJ)": 3.15}, "dipole_e_Å": -0.9}, {"state": "the path's end", "is": "a minimum", "energy_eV": 2.67, "lengths_Å": {"H121–H119": 0.75, "C120–Si1": 1.99, "C120–H121": 2.93, "Si1–H119": 3.74}, "stiff_vibrations_per_cm": [1400, 3074, 3132, 4363], "bonded_neighbours_Å": {"Si1": "C15 1.86, C13 1.89, C23 1.96, C120 1.99", "H119": "H121 0.75", "C120": "H122 1.09, H123 1.09, Si5 1.98, Si1 1.99", "H121": "H119 0.75"}, "bader_charges_e": {"Si1": 2.61, "H119": 0.01, "C120": -1.2, "H121": -0.01}, "gap_eV": {"r²SCAN+rVV10": 3.04, "HSE06-D3(BJ)": 3.66}, "dipole_e_Å": -0.85}, {"state": "the surface after the step", "is": "a minimum", "lengths_Å": {"C120–Si1": 1.99}, "stiff_vibrations_per_cm": [1400, 3076, 3134], "bonded_neighbours_Å": {"Si1": "C15 1.86, C13 1.89, C23 1.96, C120 1.99", "C120": "H122 1.09, H123 1.09, Si1 1.99, Si5 1.99"}, "bader_charges_e": {"Si1": 2.61, "C120": -1.26}, "gap_eV": {"r²SCAN+rVV10": 3.03, "HSE06-D3(BJ)": 3.65}, "band_edges_from_the_vacuum_eV": {"r²SCAN+rVV10": {"highest_filled": -5.93, "lowest_empty": -2.9}, "HSE06-D3(BJ)": {"highest_filled": -6.31, "lowest_empty": -2.65}}, "dipole_e_Å": -0.85}, {"state": "the leaving gas", "is": "a molecule of H₂", "lengths_Å": {"H121–H119": 0.74}, "stiff_vibrations_per_cm": [4377], "bonded_neighbours_Å": {"H119": "H121 0.74", "H121": "H119 0.74"}, "bader_charges_e": {"H119": -0.03, "H121": 0.03}, "homo_lumo_gap_eV": {"r²SCAN+rVV10": 10.86, "HSE06-D3(BJ)": 11.46}}]}, "structures": {"about": "Positions in Å of the reacting groups and the atoms that hold them, with the vacuum along +z. The slab is periodic in its plane, so two bonded atoms may be printed a cell apart. The minima and saddles are r²SCAN+rVV10's.", "the path's start": "Si1 1.77 -0.01 15.24; Si5 1.78 3.07 15.30; C13 3.55 0.00 14.63; C15 0.89 1.54 14.64; C23 0.89 -1.54 14.62; H119 1.78 -0.04 16.73; C120 1.78 3.08 17.17; H121 2.31 2.22 17.57; H122 2.26 3.98 17.56; H123 0.76 3.05 17.57", "the saddle": "Si1 1.80 0.12 15.20; Si5 1.80 2.96 15.31; C13 3.56 0.02 14.66; C15 0.83 1.53 14.53; C23 0.91 -1.49 14.68; H119 1.90 -0.67 16.91; C120 1.93 2.14 16.93; H121 1.95 0.18 16.97; H122 2.73 2.40 17.63; H123 0.99 2.02 17.47", "the path's end": "Si1 1.79 0.21 15.27; Si5 1.79 2.87 15.27; C13 3.56 0.02 14.64; C15 0.80 1.54 14.44; C23 0.92 -1.47 14.75; H119 1.59 -1.42 18.63; C120 1.88 1.54 16.75; H121 1.58 -0.68 18.64; H122 2.69 1.54 17.48; H123 0.94 1.54 17.29"}, "run_times": ["relaxations with the learned potential PET-MAD and D3(BJ) (123 atoms): 29 s on 8 vCPUs (AMD EPYC).", "search for the step's paths with the learned potential PET-MAD and D3(BJ) (123 atoms): 1,446 s on 16 vCPUs (AMD EPYC).", "single points of a molecule or a capped cluster in HSE06-D3(BJ), ωB97M-V, r²SCAN+rVV10, in a triple-zeta basis, in PySCF, 5 runs (2 to 27 atoms): 5 to 258 s each on 8 vCPUs (AMD EPYC, Intel Xeon).", "CCSD(T) of a molecule or a capped cluster in a triple-zeta basis, with MP2 in a quadruple-zeta one, in PySCF, 4 runs (25 to 27 atoms): 752 to 1,097 s each on 16 vCPUs (AMD EPYC, Intel Xeon).", "CCSD(T) of a molecule or a capped cluster in a triple-zeta basis, with MP2 in a quadruple-zeta one, in PySCF (2 atoms): 5 s on 8 vCPUs (AMD EPYC)."]}